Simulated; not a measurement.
{"fragment": "CH3CH2CH2", "formula": "C3H7", "face": "Mo₃Si(110)", "about": "Part of a network of reactions for the thermal atomic layer deposition of Mo3Si on itself. The slab was cut from the crystal at rev-vdW-DF2's lattice (a = 4.891 Å), and is 6.7 Å thick, with its lowest 44% of atoms held and Si outermost. In rev-vdW-DF2 it had the lowest surface energy of 15 endings of 5 low-index faces that aren't polar, each in its smallest cell, at chemical potentials midway between those of the film's equilibria with its two neighbouring solids. In rev-vdW-DF2's tests of this slab with Cl, CO and an adatom, a finer k-mesh than the energies' moved an energy of adsorption by up to 0.008 eV (0.5%), a wider cell (where the site was the same) by 0.005 eV (0.3%), and more held layers by 0.05 eV (3.1%), where the percentages are of those energies' mean size.", "method": "Plane-wave PAW DFT. rev-vdW-DF2 made the structures and vibrations, from starts that learned potentials proposed, and r²SCAN+rVV10, optB88-vdW and RPBE are single points on those structures. optB88-vdW is close kin to rev-vdW-DF2, so their agreement shows little, and RPBE has no dispersion, so it binds large fragments too weakly. A star marks what is adsorbed. Each fragment is alone in its cell on a clean face, where a film that grows is crowded and rough. Energies are electronic, with no zero-point energy unless they say so. The slab is Mo48Si24, with its lowest 32 atoms held, in a cell of 1.35 nm² by 25 Å, with a dipole correction. Its k-mesh is 2×2 shifted for structures and 3×3 shifted for energies, which are extrapolated from a Gaussian smearing of 0.2 eV. Each energy had a search for lower electronic states. rev-vdW-DF2's also tested for a magnet, and the other methods have spin only where it found one. Free molecules and solids were relaxed in rev-vdW-DF2 too, in cells and meshes of their own, and each method has one cutoff for them and the slab. Atoms count as bonded within 1.22 times the sum of their covalent radii plus 0.1 Å, and hollows of different stacking aren't told apart. Wavenumbers are with the slab held still, so by the reduced mass the stretch of a bond to one of its atoms is too low, by up to about half where that atom is much the lighter.", "search": "The learned potential PET-MAD relaxed 112 starts, which were made by docking it at random sites. It then tried 64 changes to the lowest. Another learned potential relaxed 144 more starts. DFT relaxed 5 of the proposed structures.", "known_errors": ["Against 9 binding energies of H, O and small molecules on Ru, Rh and Ir, derived from measurements, the mean absolute error was 0.33 eV (29% of the mean size) in rev-vdW-DF2, 0.49 (43%) in r²SCAN+rVV10, 0.33 (29%) in optB88-vdW and 0.29 (25%) in RPBE. In rev-vdW-DF2, all of them were too strong. RPBE's error is mostly that of NH₃ and two alkanes, which it binds too weakly or not at all. In rev-vdW-DF2, 7 differences between them of over 0.2 eV (0.61 on average) were 25% off, and 100% had the right sign. So rev-vdW-DF2 missed our pass mark (0.2 eV and 25%, with differences under 50% off and 85% right in sign). Trends between faces are barely tested. No measured case had a halogen, a precursor or a large ligand, or was on Mo or a compound.", "A random 75 early fragments were searched again, about three times as hard and from another seed. In rev-vdW-DF2 that found a state over 0.1 eV lower (3% of a mean formation energy) in 6 of them, by at most 0.8 eV. The larger ones among them had had about 50 to 65 starts on PET-MAD, where later ones have 112."], "formation_energy_eV": {"reaction": "3 CH4(g) → CH3CH2CH2* + 2.5 H2(g)", "rev-vdW-DF2": 1.26, "r²SCAN+rVV10": 1.43, "optB88-vdW": 1.22, "RPBE": 2.22, "range": "1.00 eV, 65% of their mean size (0.21 eV without RPBE)", "signs": "agree"}, "in_rev-vdW-DF2": {"bonded": "C to 1 Si", "bonds_to_the_slab_Å": {"C1–Si(s)": [1.93]}, "own_bonds_Å": {"C1–C4": 1.53, "C4–C7": 1.52}, "bader_charge_e": -0.59, "bader_charges_e": {"C1": -0.61, "C4": 0.06, "C7": 0.03}, "work_function_eV": {"clean": 4.7, "with_it": 4.39}, "largest_move_of_a_slab_atom_Å": 0.16, "poses_and_their_eV_above_it_on_the_structures_mesh": [["C to 1 Si", 0.0], ["C to 1 Si", 0.03], ["C to 1 Si", 0.07], ["C to 1 Si", 0.09]], "structure_Å": "C1 0.00 0.00 2.03; H2 -0.38 -1.03 2.16; H3 -0.83 0.69 2.27; C4 1.21 0.27 2.92; H5 1.61 1.28 2.72; H6 0.89 0.27 3.98; C7 2.31 -0.77 2.74; H8 1.94 -1.79 2.89; H9 3.17 -0.59 3.41; H10 2.73 -0.73 1.71; Si(s) 0.36 0.21 0.14"}, "run_times": ["a search for a fragment's poses with the learned potential PET-MAD (82 atoms): 329 s on 16 vCPUs (AMD EPYC).", "relaxations with a learned potential, and not DFT (82 atoms): 21 s on one shared H100.", "rev-vdW-DF2 relaxation of a slab, 6 runs (72 to 82 atoms): 31 to 710 s each on 16 vCPUs (AMD EPYC, Intel Xeon).", "rev-vdW-DF2 single point on a slab, with a search for lower electronic states, 3 runs (72 to 82 atoms): 15 to 260 s each on 16 vCPUs (AMD EPYC).", "r²SCAN+rVV10 single point on a slab, with a search for lower electronic states, 2 runs (72 to 82 atoms): 108 to 381 s each on 16 vCPUs (AMD EPYC, Intel Xeon).", "optB88-vdW single point on a slab, with a search for lower electronic states, 2 runs (72 to 82 atoms): 43 to 57 s each on 16 vCPUs (AMD EPYC).", "RPBE single point on a slab, with a search for lower electronic states, 2 runs (72 to 82 atoms): 35 to 41 s each on 16 vCPUs (AMD EPYC).", "rev-vdW-DF2 force constants of an adsorbate by finite differences in the DFT code, 2 runs (82 atoms): 464 to 536 s each on 16 vCPUs (AMD EPYC)."]}